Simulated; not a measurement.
{"formula": "Sc8RuAg2", "space_group": "C2/m", "property": "optical response and colour of a metal", "method": {"name": "r²SCAN", "program": "dft", "known_error": "In our tests on 21 metals, its reflectance near 633 nm missed the measured one by 4 percentage points in the median, but by 19 to 28 in copper, TiN and AuAl₂, and in an earlier test by 38 in VN."}, "notes": ["The spectrum is that of independent particles, without local fields or spin–orbit coupling. The free electrons' damping isn't calculated, but taken as 0.1 eV. The transitions between bands are smeared by 0.1 eV, and their lifetimes, which would smooth peaks and dips, are left out.", "A reflectance is a flat surface's at normal incidence, and the colour is that of its mirror reflection in daylight. They and ε are means over polarisations. The film is free-standing and has that mean ε, and the sunlight is AM1.5G. The sphere is far smaller than the wavelength, and a value for a range is a mean over photon energy. The dip is the lowest clear local minimum from 390 to 750 nm, and its place is only rough.", "The lowest plasmon is taken as the first energy at which ε₁ rises through zero with an ε₂ under 2, or under 5 if that zero is sharp. The strongest peak of energy loss can lie far higher. Over 8 eV ε₁ often grazes zero, so the plasmon can be many eV wide, and another zero could have counted. Its energy hasn't been tested against measurement."], "values": {"unscreened_plasma_energy_of_free_electrons_eV": 1.13, "least_unscreened_plasma_energy_over_polarisations_eV": 0.97, "polarisation_of_plasmon_and_onset": "in the direction in which the crystal conducts best", "lowest_plasmon_eV": 12.3, "interband_onset_eV": null, "reflectance_percent": {"450 nm": 47, "550 nm": 48, "633 nm": 49, "650 nm": 50}, "permittivity_at_633_nm": {"ε1": 1.9, "ε2": 17}, "dip_in_reflectance": {"wavelength_nm": 400, "reflectance_percent": 44}, "interband_ε2": {"0.5 eV": 52, "0.75 eV": 47, "1 eV": 32, "1.25 eV": 26, "1.5 eV": 23, "2 eV": 17, "3 eV": 12, "5 eV": 4.8}, "colour_CIELAB": {"L*": 75, "a*": 1, "b*": 2, "C*": 2}, "sunlight_absorbed_by_an_opaque_piece_percent": 47, "daylight_through_a_10_nm_film_percent": 28, "width_of_hyperbolic_range_eV": 0.0, "absorption_of_a_small_sphere_in_water_um2_per_um3": {"400 to 700 nm": 17, "700 to 1350 nm": 5.6}, "mean_interband_ε2_from_800_to_2500_nm": 36}, "structure": {"cell": {"a": 15.951, "b": 4.894, "c": 6.43, "beta": 109.82}, "sites": [["Sc", "4i", 0.0951, 0, 0.4299], ["Sc", "4i", 0.1605, 0, 0.9597], ["Sc", "4i", 0.307, 0, 0.7136], ["Sc", "4i", 0.4741, 0, 0.2062], ["Ru", "2a", 0, 0, 0], ["Ag", "4i", 0.3183, 0, 0.3023]], "relaxed_in": "r²SCAN", "starting_structure": "a calculated one from the Alexandria database"}, "ground_state": {"method": "r²SCAN", "program": "dft", "energy_above_hull_meV_per_atom": 23, "magnetic_order": "none"}, "notes_on_the_results": {"notes": ["The free electrons' plasma energy is 1.13 eV (1.2 along b, 1.2 at 39° from c and 1.0 at 19° from a). The plasmon is given for light polarised in the direction in which the crystal conducts best. That polarisation's ε₁ first rises through zero at 5.30 eV, but with an ε₂ of 4.0 that is too damped to count as a plasmon. With such a loss a zero counts only if its width is under a fifth of its energy, and this one's width is 1.57 eV. The lowest zero that is sharp, or has little loss, is the plasmon at 12.30 eV.", "Up to 8 eV, the mean ε₂ of the transitions between bands has a local peak of 5.9 at 5.8 eV. For light polarised in the direction in which the crystal conducts best, the ε₂ of the transitions between bands is already over 1 at 0.3 eV, the lowest energy that is looked at, so no onset is given. A clear window, in which it stays under 1 just above the plasmon, is looked for only where the plasmon lies under 5 eV.", "At 633 nm, by axis, ε is −0.37 + 16i at 25° from c, 2.7 + 19i at 45° from a and 3.3 + 16i along b. Depending on the polarisation, the reflectance runs from 48 to 51%, a contrast of 4 points by the unrounded values.", "Between 0.5 and 5 eV, a small sphere of it in water absorbs with its most prominent peak at 4.90 eV, where its cross-section for each volume is 95 μm² per μm³ and ε is −1.8 + 4.9i for the polarisation that absorbs most. The sphere's plasmon needs ε₁ near −3.5 and a small ε₂.", "From 0.90 eV to 2.36 eV, ε₁ is negative for one polarisation and positive for another, and that is the widest of several such stretches. But to count as hyperbolic it has to be larger in size than ε₂ in both, and no such range is 0.05 eV wide. Within that stretch it comes nearest at 1.20 eV, where ε is −7.8 + 29i at 30° from c and 8.9 + 23i along b."]}, "run_times": {"this_property": ["r²SCAN single point with independent-particle optics (11 atoms, 240 k-points, 120-point k-mesh for the optics, 185 bands, k·p interpolation between the k-points): 53 s on 16 vCPUs (AMD EPYC)."]}}